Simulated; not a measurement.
{"material": "amorphous SiO₂/largely crystalline HfO₂ with an oxide layer of Ge, at 10.9×10¹⁴ cations/cm²", "family": "thinner and thicker dipole layers between amorphous silica and largely crystalline hafnia", "design": {"dopant": "Ge", "codopant": null, "share": 50, "cations": 12}, "added_cations_1e14_per_cm2": {"Ge": 10.88}, "method": "Learned potentials made this structure. NEP89 quenched the two films, and PET-MAD relaxed them, and then, with every mass set to 25 u, melted the middle of the stack at 5000 K, held it at 3200 K for 4.5 ps, cooled it to 1400 K in 9 ps and then to 100 K, and relaxed it. r²SCAN at 500 eV (PAW, Γ point, dipole correction) then relaxed it for up to 12 steps, towards 0.12 eV/Å. Atoms tagged 0 stayed where the potentials put them, and those tagged 2 moved as one body. The undoped stacks' and crystalline oxides' values were calculated beforehand in the DFT code, with the same PAW files. A threshold shift is the vacuum step of a blank, which is the same stack with a layer of HfO₂, less this stack's. The blank's layer has as many cations as this one. What HSE06 adds to the blank is taken from a blank with eight. No cell was tested for whether bonds still join the silica to the hafnia.", "check_against_measurements": "At this dose the method failed its check. With La, Al and Y, mean shifts from the blank were 0.37 V off, where predicting no shift gives 0.29, though the three came out in the measured order. From the stack with no layer, which wasn't the check's zero, they were 0.20 V off. The measured values were interpolated or scaled from other doses, and the other elements and quantities are unchecked at this one. No measured shift was compared for Ge.", "limits": "There is no silicon channel, gate metal or fixed charge, and the layer was put at the interface by hand. The potentials have no explicit long-range electrostatics. PET-MAD's energies favour large dipoles more than r²SCAN's do, so it probably exaggerates differences between layers. The slab's free faces can set its gap. The melt's height is fixed by an assumed volume for each oxide, which the added thickness mostly repeats.", "note": "This is one small glass. Its step scatters from glass to glass by 0.6 to 1.2 V, depending on the layer, so only the mean of many is a prediction. A state's shares are as the DFT code divides it among the atoms, and another division would give other shares.", "zero_of_the_shifts": "The blank only adds HfO₂ to HfO₂, which should shift nothing, yet its vacuum step lies 0.41 ± 0.05 V from that of the stack with no layer, for an unknown cause. So the zero of these shifts is unsure by about that much, and those from the blank were mostly more negative than the measured ones. This layer's mean shift is negative from the blank and positive from the stack with no layer, so the calculation doesn't show which way it moves a threshold.", "threshold_shift_of_all_cells_V": {"mean": -0.323, "standard_error": 0.074, "cells": 127, "mean_from_the_stack_with_no_layer": 0.088}, "r2SCAN": {"vacuum_step_hafnia_less_silica_eV": -2.288, "slab_gap_eV": 3.286, "highest_filled_state_shares": {"Si": 0.01, "O": 0.95, "Hf": 0.0, "Ge": 0.03}, "lowest_empty_state_shares": {"Si": 0.0, "O": 0.5, "Hf": 0.15, "Ge": 0.34}, "threshold_shift_V": 0.295, "largest_force_left_eV_per_angstrom": 0.065, "dopants": {"Ge": {"effective_coordination_number": 4.26, "oxygen_bond_angstrom": 1.782, "share_of_its_oxygens_on_Si": 0.45, "share_of_its_oxygens_on_Hf": 0.32}}, "Si_O_Si_bridges": 37, "oxygens_on_one_Si": 22, "O_O_bonds": 0}, "structure_from_the_learned_potentials": {"cell_angstrom": [10.5, 10.5, 30.0], "elements": "Si Si Si O O Si O Si O O O O O Si O Si O Si O O O Si O O Si O O O O O Si Si Si O Si Si O Si O O O O Si O Si O O O O O Si Si O O O Si Si O O O Si O O Si O O O O O O O O O O Hf O Hf Hf Hf O O Hf O O O O O O Hf Hf O Hf Hf O O Hf Hf O O Hf Hf Hf O O O Hf O Hf O Hf Hf O O O O O Hf O O Hf O O O O O O O O O O Hf O O O O O Hf O O Hf O O O Hf O Ge O O O O O Ge O Ge Ge Ge O Ge O O O Ge O Ge O O O O O Ge Ge O Ge O O Ge O O O O", "tags": "011111111000010101011101111100100011001111100111110000000001000010010111211122221121122112212122121221212111221211121122111121211211222121222221111111111111111111111111111111111111", "positions_angstrom": [[6.223, 4.49, 6.377], [5.726, 4.545, 10.9], [7.603, 3.305, 8.97], [3.673, 3.863, 13.399], [8.969, 6.118, 12.202], [1.621, 5.962, 10.247], [1.005, 4.824, 9.286], [9.176, 4.955, 13.302], [4.474, 5.719, 21.32], [4.187, 0.811, 5.726], [7.568, 8.087, 5.828], [6.368, 3.982, 7.905], [7.666, 4.291, 5.629], [9.974, 9.758, 16.061], [9.73, 7.758, 7.309], [5.862, 0.792, 11.411], [4.166, 2.169, 7.92], [1.452, 1.642, 12.969], [9.373, 4.705, 7.563], [2.422, 0.405, 13.304], [5.157, 10.162, 12.32], [4.864, 10.042, 16.17], [4.89, 8.663, 6.181], [8.222, 5.393, 14.566], [8.287, 7.601, 12.169], [5.886, 5.846, 9.959], [7.51, 7.736, 10.757], [1.087, 2.47, 14.309], [3.679, 10.112, 8.02], [10.27, 10.38, 7.037], [7.551, 0.308, 8.987], [9.988, 9.17, 8.05], [6.169, 7.696, 6.637], [6.127, 0.39, 8.202], [6.192, 7.431, 9.841], [3.038, 3.885, 11.897], [9.416, 6.224, 5.279], [9.2, 7.764, 5.774], [9.133, 3.662, 9.595], [2.193, 5.233, 11.563], [5.754, 9.252, 15.077], [0.702, 7.277, 10.649], [1.761, 8.287, 9.831], [8.571, 9.499, 8.728], [10.389, 3.931, 8.576], [4.945, 8.211, 10.499], [8.067, 1.785, 8.527], [6.744, 3.419, 10.339], [2.652, 6.946, 9.391], [9.414, 8.786, 12.278], [9.216, 4.729, 5.933], [3.746, 9.859, 6.4], [6.428, 7.874, 8.26], [5.076, 3.48, 5.771], [2.205, 9.547, 5.859], [0.645, 10.102, 5.703], [0.906, 2.618, 6.034], [0.977, 9.071, 8.671], [0.717, 1.18, 5.231], [4.242, 3.904, 10.817], [3.995, 2.358, 6.3], [5.842, 6.102, 6.338], [2.51, 2.918, 5.908], [4.596, 0.791, 8.683], [4.69, 1.066, 10.274], [0.59, 2.769, 7.654], [10.373, 3.712, 5.357], [3.144, 8.436, 13.053], [10.183, 8.895, 5.008], [7.28, 7.759, 13.444], [7.198, 0.308, 10.591], [6.036, 4.956, 12.468], [9.655, 4.51, 23.17], [7.922, 3.155, 21.064], [8.117, 4.312, 19.292], [2.794, 5.827, 19.289], [0.906, 0.375, 23.463], [6.155, 8.283, 24.559], [2.651, 3.036, 24.562], [6.155, 9.757, 23.17], [4.308, 3.006, 21.159], [9.561, 1.939, 20.886], [6.154, 1.784, 22.977], [9.281, 5.894, 19.098], [4.601, 0.519, 21.305], [4.403, 1.74, 24.935], [0.905, 1.745, 24.935], [7.341, 2.685, 15.126], [6.101, 2.096, 20.948], [9.655, 3.038, 24.562], [2.656, 9.76, 23.176], [0.637, 9.844, 19.217], [6.152, 3.035, 24.561], [9.944, 3.284, 19.48], [0.905, 6.993, 24.935], [9.658, 8.287, 24.564], [4.116, 4.432, 19.627], [2.655, 1.787, 22.976], [6.073, 3.527, 19.465], [4.404, 0.373, 23.461], [4.402, 5.621, 23.455], [5.953, 2.308, 17.701], [6.158, 7.033, 22.973], [4.248, 8.146, 20.543], [7.901, 1.74, 24.933], [10.041, 2.203, 17.594], [9.608, 0.799, 16.321], [2.804, 1.517, 20.767], [7.906, 6.99, 24.928], [0.904, 5.626, 23.459], [4.633, 9.841, 19.458], [0.901, 4.187, 24.988], [0.832, 0.884, 21.25], [9.716, 3.812, 16.196], [0.855, 5.844, 21.389], [4.403, 4.181, 24.983], [9.77, 6.914, 20.666], [1.388, 2.992, 16.82], [9.661, 1.789, 22.978], [2.656, 8.285, 24.562], [4.846, 9.3, 17.608], [6.575, 8.869, 19.996], [4.138, 6.468, 14.089], [4.045, 1.35, 18.714], [7.903, 4.182, 24.984], [9.223, 8.868, 20.058], [9.657, 9.76, 23.175], [7.909, 0.579, 21.348], [8.011, 2.628, 17.933], [6.154, 4.507, 23.17], [2.553, 6.975, 20.782], [2.398, 3.163, 19.59], [4.406, 6.988, 24.928], [2.654, 7.036, 22.975], [9.665, 7.039, 22.976], [6.462, 0.775, 19.247], [7.904, 5.622, 23.457], [1.009, 8.049, 20.118], [2.652, 4.509, 23.173], [7.904, 0.371, 23.462], [4.407, 9.43, 24.986], [7.903, 9.432, 24.987], [0.907, 9.435, 24.992], [5.992, 6.993, 20.688], [8.27, 0.527, 13.62], [7.69, 2.176, 13.464], [4.167, 3.532, 17.642], [8.657, 8.93, 15.659], [5.542, 1.0, 16.366], [0.194, 4.926, 13.831], [3.36, 10.25, 15.627], [0.871, 3.983, 15.207], [2.575, 9.419, 10.635], [7.951, 4.202, 15.788], [3.962, 9.073, 11.67], [2.452, 9.443, 14.343], [2.613, 10.113, 19.855], [9.751, 10.24, 13.141], [9.338, 0.653, 19.23], [0.258, 9.217, 17.367], [2.083, 5.136, 15.71], [4.962, 4.969, 13.869], [7.125, 4.707, 17.307], [3.014, 6.577, 15.446], [4.101, 6.622, 16.842], [5.708, 4.74, 15.441], [6.25, 1.962, 12.485], [0.322, 9.782, 14.579], [0.12, 0.958, 12.281], [2.653, 2.419, 17.951], [5.73, 5.981, 16.958], [2.001, 7.982, 15.318], [7.154, 8.241, 15.114], [2.094, 2.583, 11.808], [1.244, 1.196, 18.397], [7.899, 10.053, 19.862], [5.714, 6.032, 18.898], [7.805, 6.06, 21.194], [6.925, 7.138, 16.433], [8.729, 3.44, 12.83]]}, "structure_after_r2SCAN": {"cell_angstrom": [10.5, 10.5, 30.0], "elements": "Si Si Si O O Si O Si O O O O O Si O Si O Si O O O Si O O Si O O O O O Si Si Si O Si Si O Si O O O O Si O Si O O O O O Si Si O O O Si Si O O O Si O O Si O O O O O O O O O O Hf O Hf Hf Hf O O Hf O O O O O O Hf Hf O Hf Hf O O Hf Hf O O Hf Hf Hf O O O Hf O Hf O Hf Hf O O O O O Hf O O Hf O O O O O O O O O O Hf O O O O O Hf O O Hf O O O Hf O Ge O O O O O Ge O Ge Ge Ge O Ge O O O Ge O Ge O O O O O Ge Ge O Ge O O Ge O O O O", "tags": "011111111000010101011101111100100011001111100111110000000001000010010111211122221121122112212122121221212111221211121122111121211211222121222221111111111111111111111111111111111111", "positions_angstrom": [[6.223, 4.49, 6.377], [5.668, 4.448, 10.815], [7.608, 3.281, 8.946], [3.613, 3.624, 13.283], [8.954, 5.937, 12.102], [1.637, 5.935, 10.246], [1.004, 4.828, 9.266], [9.144, 4.79, 13.214], [4.33, 5.345, 21.084], [4.187, 0.811, 5.726], [7.568, 8.087, 5.828], [6.368, 3.982, 7.905], [7.666, 4.291, 5.629], [9.872, 9.469, 15.873], [9.73, 7.758, 7.309], [5.832, 0.71, 11.388], [4.166, 2.169, 7.92], [1.4, 1.447, 12.772], [9.373, 4.705, 7.563], [2.361, 0.228, 13.185], [5.147, 10.069, 12.291], [4.743, 9.736, 15.969], [4.89, 8.663, 6.181], [8.178, 5.217, 14.478], [8.25, 7.405, 12.059], [5.814, 5.761, 9.894], [7.535, 7.571, 10.632], [0.942, 2.267, 14.086], [3.679, 10.112, 8.02], [10.27, 10.38, 7.037], [7.552, 0.3, 8.975], [9.988, 9.17, 8.05], [6.169, 7.696, 6.637], [6.127, 0.39, 8.202], [6.169, 7.336, 9.789], [2.982, 3.732, 11.78], [9.416, 6.224, 5.279], [9.2, 7.764, 5.774], [9.127, 3.653, 9.59], [2.178, 5.126, 11.53], [5.604, 8.941, 14.864], [0.735, 7.255, 10.66], [1.771, 8.259, 9.808], [8.571, 9.499, 8.728], [10.389, 3.931, 8.576], [4.962, 8.129, 10.482], [8.079, 1.767, 8.504], [6.722, 3.337, 10.3], [2.662, 6.914, 9.379], [9.347, 8.602, 12.205], [9.216, 4.729, 5.933], [3.746, 9.859, 6.4], [6.428, 7.874, 8.26], [5.076, 3.48, 5.771], [2.205, 9.547, 5.859], [0.645, 10.102, 5.703], [0.906, 2.618, 6.034], [0.977, 9.071, 8.671], [0.717, 1.18, 5.231], [4.19, 3.798, 10.708], [3.995, 2.358, 6.3], [5.842, 6.102, 6.338], [2.51, 2.918, 5.908], [4.596, 0.791, 8.683], [4.663, 1.023, 10.276], [0.59, 2.769, 7.654], [10.373, 3.712, 5.357], [3.119, 8.268, 12.949], [10.183, 8.895, 5.008], [7.167, 7.505, 13.268], [7.186, 0.273, 10.579], [5.971, 4.821, 12.391], [9.504, 4.124, 22.926], [7.771, 2.773, 20.856], [8.0, 4.005, 19.122], [2.663, 5.475, 19.046], [0.755, -0.011, 23.219], [6.004, 7.898, 24.316], [2.5, 2.651, 24.318], [6.004, 9.371, 22.927], [4.164, 2.646, 20.916], [9.408, 1.572, 20.66], [6.004, 1.399, 22.734], [9.204, 5.552, 18.887], [4.46, 0.164, 21.066], [4.252, 1.354, 24.691], [0.754, 1.359, 24.692], [7.273, 2.509, 15.062], [5.955, 1.741, 20.706], [9.504, 2.653, 24.319], [2.505, 9.374, 22.933], [0.502, 9.507, 19.018], [6.001, 2.65, 24.318], [9.821, 2.942, 19.301], [0.754, 6.607, 24.692], [9.507, 7.902, 24.32], [3.985, 4.075, 19.375], [2.504, 1.402, 22.733], [5.949, 3.187, 19.228], [4.254, -0.013, 23.218], [4.252, 5.236, 23.212], [5.886, 2.0, 17.439], [6.007, 6.648, 22.729], [4.111, 7.782, 20.328], [7.75, 1.355, 24.69], [9.956, 1.911, 17.402], [9.486, 0.499, 16.162], [2.657, 1.16, 20.502], [7.755, 6.604, 24.685], [0.753, 5.241, 23.216], [4.499, 9.483, 19.243], [0.75, 3.801, 24.745], [0.68, 0.496, 21.002], [9.681, 3.562, 16.067], [0.719, 5.486, 21.156], [4.252, 3.796, 24.74], [9.646, 6.58, 20.439], [1.311, 2.63, 16.591], [9.51, 1.404, 22.735], [2.505, 7.9, 24.318], [4.75, 8.981, 17.398], [6.442, 8.51, 19.788], [4.029, 6.247, 13.952], [3.911, 0.989, 18.515], [7.752, 3.797, 24.741], [9.091, 8.539, 19.856], [9.506, 9.374, 22.932], [7.758, 0.202, 21.116], [7.91, 2.356, 17.724], [6.003, 4.121, 22.926], [2.412, 6.611, 20.532], [2.273, 2.82, 19.337], [4.255, 6.602, 24.685], [2.503, 6.651, 22.732], [9.514, 6.653, 22.732], [6.349, 0.421, 19.006], [7.753, 5.236, 23.214], [0.87, 7.69, 19.885], [2.501, 4.124, 22.93], [7.754, -0.014, 23.219], [4.256, 9.044, 24.743], [7.752, 9.046, 24.744], [0.756, 9.05, 24.748], [5.841, 6.64, 20.471], [8.247, 0.387, 13.517], [7.654, 2.029, 13.398], [4.068, 3.154, 17.397], [8.58, 8.656, 15.384], [5.462, 0.674, 16.146], [0.157, 4.774, 13.752], [3.216, 9.982, 15.516], [0.825, 3.74, 15.052], [2.605, 9.391, 10.586], [7.948, 4.015, 15.696], [3.963, 8.984, 11.625], [2.308, 9.225, 14.199], [2.481, 9.736, 19.638], [9.695, 10.078, 12.992], [9.195, 0.315, 19.0], [0.126, 8.889, 17.174], [2.049, 4.851, 15.611], [4.873, 4.758, 13.759], [7.118, 4.544, 17.172], [2.9, 6.342, 15.302], [3.995, 6.387, 16.692], [5.615, 4.527, 15.334], [6.191, 1.878, 12.466], [0.272, 9.583, 14.424], [0.09, 0.728, 12.069], [2.566, 2.05, 17.71], [5.635, 5.756, 16.783], [1.862, 7.718, 15.13], [7.04, 7.977, 14.93], [2.038, 2.429, 11.641], [1.133, 0.859, 18.192], [7.756, 9.71, 19.609], [5.564, 5.705, 18.695], [7.665, 5.658, 20.938], [6.815, 6.958, 16.317], [8.706, 3.269, 12.766]]}, "run_times": ["melt and quench of 2 cells with the learned potential PET-MAD, 64 runs (180 atoms): 3,212 to 9,440 s each on 4 vCPUs (AMD EPYC, Intel Xeon).", "r²SCAN relaxation, 128 runs (180 atoms): 86 to 940 s each on 16 vCPUs (AMD EPYC, Intel Xeon).", "HSE06 single point, 4 runs (180 atoms): 495 to 1,134 s each on 16 vCPUs (AMD EPYC)."]}